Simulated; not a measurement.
{"formula": "Mg2Au5Ga", "space_group": "I4/mmm", "property": "plasma frequency and Fermi velocity", "method": {"name": "r²SCAN", "program": "The DFT code and BoltzTraP2 26.3.1", "known_error": "In our tests on 28 metals, its plasma frequencies missed the measured ones by 13% in the median and were mostly too high, most of all in the magnets Fe and FeSn, at 1.7 and 2.6 times the measured."}, "notes": ["BoltzTraP2 interpolated the bands from 6780 irreducible k-points. The sums over the Fermi surface are at 300 K, without spin–orbit coupling. The plasma frequency is Drude's, unscreened. All electrons are taken to have one mean free path λ, which isn't calculated. Correlations that make electrons heavier are left out."], "caution": "The crystal's structure or ground state is in some doubt; see the notes after the results.", "values": {"plasma_frequency_eV": 7.14, "rms_fermi_velocity_1e5_m_per_s": 11.4, "resistivity_times_mean_free_path_1e-16_ohm_m2": 11.4, "lowest_plasma_frequency_eV": 6.63, "highest_plasma_frequency_eV": 7.39, "resistivity_times_mean_free_path_along_best_axis_1e-16_ohm_m2": 10.7, "resistivity_times_mean_free_path_along_worst_axis_1e-16_ohm_m2": 12.9}, "structure": {"cell": {"a": 6.022, "c": 7.591}, "sites": [["Mg", "4c", 0, 0.5, 0], ["Au", "2a", 0, 0, 0], ["Au", "8f", 0.25, 0.25, 0.25], ["Ga", "2b", 0, 0, 0.5]], "relaxed_in": "r²SCAN", "starting_structure": "a calculated one from the Alexandria database"}, "ground_state": {"method": "r²SCAN", "program": "dft", "energy_above_hull_meV_per_atom": 64, "magnetic_order": "none"}, "notes_on_the_results": {"notes": ["The plasma frequency is 7.39 eV in the ab plane and 6.63 along c, with a root mean square of 7.14. On their own k-mesh, these sums have 0.26 states per eV and atom at the Fermi level.", "The resistivity times λ is 10.7 × 10⁻¹⁶ Ω m² in the ab plane and 12.9 along c, with a harmonic mean of 11.4.", "The remaining notes are on the crystal's structure and ground state.", "Another structure of this formula, one from Alexandria in space group Pbam, lies 30 meV per atom below the crystal."]}, "run_times": {"this_property": ["r²SCAN single point with band energies, 2 runs (8 atoms, 7×7×7 k-mesh): 17 s (bands at 59 k-points) and 27 s (bands at 150 k-points) on 4 vCPUs (Intel Xeon).", "r²SCAN single point with band energies, 14 runs (8 atoms, 7×7×7 k-mesh): from 10 s (bands at 320 k-points) to 50 s (bands at 1,196 k-points) on 16 vCPUs, summing to 6.1 min.", "BoltzTraP2, band interpolation and Boltzmann transport, 5 runs (8 atoms, 4 bands): from 11 s (150 irreducible k-points) to 43 s (2,393 irreducible k-points) on 4 vCPUs (AMD EPYC), summing to 1.7 min.", "BoltzTraP2, band interpolation and Boltzmann transport (8 atoms, 4 bands, 6,780 irreducible k-points): 3.8 min on 32 vCPUs (AMD EPYC).", "Together these used 3.8 vCPU-hours."]}}